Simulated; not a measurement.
{"formula": "HfZrO4", "space_group": "P2_1", "property": "point defect", "of": {"defect": "interstitial O"}, "method": {"name": "r²SCAN supercell at one k-point, searched from several starting structures in PBEsol, relaxed in VASP, given its energies by single points in our DFT code, corrected for its size, and set against HSE06's band edges, with VASP's changes of energy in a larger supercell of 192 atoms", "program": "VASP 6.6.1 for the supercells' structures, with our DFT code for their energies, our DFT code for the band edges and the permittivity, and pydefect 0.10.1 for the correction", "known_error": "This sort of defect wasn't checked systematically, but donors' levels deeper than 0.1 eV were 0.4 eV from measured ones on average, and anion vacancies' 0.6 eV; formation energies were 0.5 eV off for Schottky and Frenkel pairs, nearly all in halides, and a like calculation of neutral oxygen vacancies was 0.8 eV off; those tests had no larger supercell. All those tests but the oxygen vacancies' had VASP's energies for the supercells, and not our DFT code's. The cells weren't relaxed again in our DFT code, which would usually change the energies only slightly. A capture's relaxation and emission peak are more sensitive to that."}, "notes": ["Charges from +2 to −2 were calculated, in a supercell of 96 atoms whose images lie 10.5 Å apart. There, at one mean-value k-point, away from Γ, VASP relaxed 47 defect structures with PBEsol, and then, with r²SCAN, the best at each charge that the defect held. A relaxation stops, often at its first step in the second functional, once it is predicted to gain under 4 meV more in the first or 8 meV in the second, and that gain is counted. One that runs out of steps may have up to 50 meV left. The size correction (after Kumagai and Oba) uses a static permittivity of 20 to 26 by axis.", "The remaining notes are on the crystal's structure and ground state.", "The gap in r²SCAN is typically 20 to 30% too narrow, by our tests."], "caution": "Some of these results are doubtful; see the notes after them.", "values": {"host_band_gap_eV": 5.71, "stable_charges": null, "transition_levels": [{"charges": "+2/+1", "above_valence_band_eV": 0.82, "below_conduction_band_eV": 4.88}, {"charges": "+1/0", "above_valence_band_eV": 0.84, "below_conduction_band_eV": 4.86}, {"charges": "0/-2", "above_valence_band_eV": 2.21, "below_conduction_band_eV": 3.49}], "formation_energy_with_fermi_level_at_valence_band_top_eV": {"+2": 0.98, "+1": 1.81, "0": 2.65, "-1": 5.22, "-2": 7.08}, "formation_energy_with_fermi_level_in_mid_gap_eV": 1.37, "growth_for_these_energies": {"favours_the_defect": "most", "chemical_potentials_from_elements_at_0_K_eV": {"O": -1.1}, "in_equilibrium_with": ["the phases into which the crystal would decompose, in its place", "O₂ gas at 1000 K and 1 bar"]}, "opposite_growth": {"chemical_potentials_from_elements_at_0_K_eV": {"O": -5.42}, "in_equilibrium_with": ["the phases into which the crystal would decompose, in its place", "solid HfO₂ from the Materials Project", "solid ZrO (structure by analogy)"], "adds_to_formation_energy_eV": 4.31}, "unpaired_electrons": {"+2": 0, "+1": 1, "0": 0, "-2": 0}, "capture_of_a_carrier": {"charge_before": 0, "captures": "electron", "zero_phonon_line_eV": 3.14, "relaxation_energy_eV": null, "mean_phonon_energy_meV": null, "huang_rhys_factor": null, "classical_barrier_to_nonradiative_capture_eV": null, "emission_peak_if_radiative_eV": null, "emission_width_at_300_K_eV": null}}, "structure": {"cell": {"a": 5.051, "b": 5.078, "c": 5.267, "beta": 90.03}, "sites": [["Hf", "2a", 0.2324, 0, 0.032], ["Zr", "2a", 0.2341, 0.5011, 0.4687], ["O", "2a", 0.0367, 0.2498, 0.7327], ["O", "2a", 0.0386, 0.7501, 0.7709], ["O", "2a", 0.428, 0.1387, 0.3662], ["O", "2a", 0.4338, 0.6433, 0.133]], "relaxed_in": "r²SCAN", "starting_structure": "an ordered model of a disordered alloy, made by putting other elements into a structure from the Materials Project or the Crystallography Open Database and relaxing it with the learned potential PET-OMat"}, "ground_state": {"method": "r²SCAN", "program": "our DFT code", "energy_above_hull_meV_per_atom": 19, "magnetic_order": "none"}, "notes_on_the_results": {"notes": ["Aligned by the mean electrostatic potential, HSE06's valence-band top lies 0.72 eV below r²SCAN's, and its conduction-band bottom 0.42 eV above r²SCAN's, whose gap is 4.57 eV with the supercell's settings. These values leave out spin–orbit coupling, which narrows the ground state's gap by 0.03 eV. Unless it is said below, a deep level stays put while those edges move, so its depth changes by that edge's shift.", "The formation energies and levels are from single points in our DFT code with r²SCAN, at the same k-point, on the structures that VASP relaxed: the perfect cell's and the defect's at charges of +2, +1, 0, −1 and −2. The elements' energies are our DFT code's too, as the chemical potentials are. The structures, the spins, the orbitals that decide which states count, the changes in the larger supercell and the relaxation that follows a capture are VASP's. So are r²SCAN's own gap and band edges above, and the energy by which the perfect crystal traps a carrier, which therefore compares only roughly with the energies here.", "With r²SCAN, VASP also relaxed the states that are stable or nearly so in a larger supercell, of 192 atoms whose images lie 14.3 Å apart, and corrected them likewise. That changed their energies by +0.06 eV at +2, −0.01 eV at +1, −0.04 eV at 0, −0.10 eV at −1 and 0.00 eV at −2. The results include those changes, while the structures, the relaxation that follows a capture and any other state's energy are the first cell's. Counting from the valence-band top, the first cell alone gave (+2/0) at 0.89 eV; (0/−2) at 2.19 eV.", "The level (0/−2) takes more than one electron at once (negative U), and there the charge −1 lies 0.35 eV higher.", "At a charge of −2, it has 1 Hf at 2.09 Å, 2 Zr at 2.10 to 2.14 Å and 5 O at 2.26 to 2.49 Å, and one O atom has moved 0.9 Å away from it. At a charge of 0, it has 1 O at 1.49 Å, and one O atom has moved 0.8 Å away from it. At a charge of +1, with one unpaired electron and 67% of the atoms' spin on three O, it has 1 O at 1.40 Å. At a charge of +2, it has 1 O at 1.49 Å, and one O atom has moved 1.4 Å away from it.", "These energies put the crystal 19 meV per atom above its competing phases of other formulas, which is within the functional's error, so it is taken as level with them, which narrows the chemical potentials' range or fixes them. From its element at 0 K, whatever else that would form, it costs 1.10 eV less.", "At a charge of 0 the defect can capture an electron from the conduction-band bottom, which frees 3.14 eV. The energy that the atoms then give to phonons is uncertain, since before they move the captured carrier may lie partly in a band, so it isn't given, and nor is what follows from it. Any error in HSE06's gap passes into these energies. This capture is at the level (0/−1), 2.57 eV above the valence-band top and 3.14 eV below the conduction-band bottom. That isn't among the levels above, since the state at a charge of −1 misses being stable by 0.35 eV where it comes nearest. In that state, with one unpaired electron and 80% of the atoms' spin on two O, it has 2 O at 2.00 to 2.35 Å, 2 Hf at 2.08 to 2.12 Å and 1 Zr at 2.41 Å, and one O atom has moved 1.1 Å away from it. The electron is taken from its band's edge, though by this method it first traps itself in this crystal, by 0.38 eV, which would lower the zero-phonon line by as much.", "A separate search, for the crystal's doping limits, found this defect lower in the first supercell, with a formation energy at the valence-band top of 12.52 eV at a charge of −3 (for a charged state, that is VASP's energy plus the two codes' difference in this study). So which charges are stable isn't settled, nor is any level or energy that this undercuts.", "These numbers aren't settled, and are only for information. The charges that came out stable are +2, +1, 0 and −2.", "O₂ is taken as no richer than at 1000 K and 1 bar, and all else is at 0 K. With the Fermi level less than 2.17 eV below the conduction-band bottom its energy is below zero, so it would form until it had pushed the Fermi level back.", "The charge +1 is stable by only 0.01 eV, which is within this method's error, so it may not be stable at all. Each charge's spin was chosen in PBEsol, at a k-point that splits degenerate levels, so a higher one may be the true one. Only its likeliest places were calculated, so a lower one may have been missed. Only the nearest neighbours are listed, so longer bonds may be left out. HSE06 often makes so wide a gap too narrow, by a few tenths of an eV or, in the widest, by over 2 eV, so levels may lie further from one edge or both than is given, and one just inside the true gap may be missed. The edges' error also passes into the formation energies of charged states, and of those with a shallow or localised carrier."]}, "run_times": {"this_property": ["Our DFT code, r²SCAN single point, 7 runs: from 17 s (12 atoms, 90 k-points) to 3.6 min (97 atoms, 1 k-point, spin-polarised, charged cell) on 4 vCPUs (Intel Xeon), summing to 14 min.", "Our DFT code, HSE06 single point with band energies (12 atoms, 36 k-points, bands at 9 k-points): 2.0 min on 16 vCPUs (AMD EPYC).", "Our DFT code, r²SCAN single point with band energies (12 atoms, 128 k-points, bands at 4 k-points): 21 s on 4 vCPUs (Intel Xeon).", "Our DFT code, r²SCAN DFPT Γ-point phonons, permittivity and Born charges with their ground state (12 atoms, 90 k-points, 90-point k-mesh for the density and further k-points of its own for the field's response): 1.8 min on 4 vCPUs (Intel Xeon 6975P-C).", "pydefect, finite-size charge corrections, 42 runs: 2 to 5 s each on 4 vCPUs, summing to 1.7 min.", "Its runs, timed or not, include those on the perfect crystal, and any on an element, but not those behind its hull of competing phases."]}}